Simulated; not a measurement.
{"material": "β-Al₁.₂₅In₀.₂₅Ga₀.₅O₃/β-Al₀.₂₅Ga₁.₇₅O₃ on β-Al₁.₂₅In₀.₂₅Ga₀.₅O₃(010)", "family": "junctions of β-Ga₂O₃'s alloys", "design": {"substrate": "beta-Al1.25In0.25Ga0.5O3", "face": "010", "first": "beta-Al1.25In0.25Ga0.5O3", "second": "beta-Al0.25Ga1.75O3"}, "junction": "β-Al₁.₂₅In₀.₂₅Ga₀.₅O₃/β-Al₀.₂₅Ga₁.₇₅O₃ on β-Al₁.₂₅In₀.₂₅Ga₀.₅O₃(010)", "structure": "β-gallia", "substrate": "β-Al₁.₂₅In₀.₂₅Ga₀.₅O₃", "face": "(010)", "method": {"program": "dft", "version": "0.2.0 for most permittivities and relaxations of superlattices", "settings": "PAW at 520 eV. Each layer is relaxed in r²SCAN as a strained bulk crystal. Its band edges are those of a dielectric-dependent hybrid, which is PBE0 with its share of exact exchange set once to the inverse of the layer's electronic permittivity in r²SCAN. r²SCAN adds the shifts from a finer k-mesh and from spin–orbit coupling. The potentials at the atoms of an r²SCAN superlattice line up the two layers, whose middles are held while the interfaces relax, and the barriers are the mean of its two interfaces'."}, "check_against_measurements": {"summary": "The barrier for electrons was compared with 10 measured junctions of β-(Al,Ga)₂O₃ on β-Ga₂O₃ (Bhuiyan et al., 2020, 2021 and 2023; Wakabayashi et al., 2018), each a valence offset from photoemission plus measured gaps, with up to 52% Al, which was rounded to eighths. Its mean error was 0.07 eV in a value and 0.12 eV in a change between two junctions, but nine of the ten come from one laboratory and are uncertain by 0.15 to 0.2 eV, and four are on (100), which isn't offered here since its calculated value depends by up to 0.2 eV on where the alloy's cell is cut. The barrier for holes, on which the type of alignment rests, failed its check, and the face's effect, alloys with In or more Al, other substrates and the gaps are unchecked.", "properties": {"barrier for electrons": {"bar": "met", "least_change_taken_as_resolved": "0.2 eV"}}, "failed": {"barrier for holes": "an error in a change of 0.133 eV, against a bar of 0.06 and 0.125 for predicting no change"}}, "warnings": "An alloy is one small ordered cell, the interfaces are undoped, and the atoms don't vibrate. Whether a layer could be grown, or would relax its strain, separate or take another structure, is untested.", "definitions": "The barrier for electrons is the second layer's conduction edge less the first's, and that for holes is the first's valence edge less the second's. Of the four methods, the last is the result, and the only one that the check against measurements speaks of. The substrate only sets the lattice in the plane. Strain is positive under tension, against a lattice that in an alloy is interpolated linearly between calculated ones.", "barriers_from_the_first_layer_into_the_second_eV": {"r²SCAN": {"electrons": -0.452, "holes": 0.065}, "HSE06": {"electrons": -0.382, "holes": 0.038}, "dielectric-dependent hybrid": {"electrons": -0.486, "holes": -0.168}, "that hybrid with spin–orbit coupling": {"electrons": -0.486, "holes": -0.168}}, "calculated_alignment": "straddling (type I)", "layers": [{"material": "β-Al₁.₂₅In₀.₂₅Ga₀.₅O₃", "is_an_ordered_model_of_an_alloy": true, "strains_along_the_cell_vectors_in_the_plane_percent": [0.0, 0.0], "principal_strains_in_the_plane_percent": [-0.0, 0.0], "strain_along_the_growth_percent": -0.13, "mean_bonds_A": {"In–O": 2.125, "Al–O": 1.948, "Al–O in tetrahedra": 1.781, "Ga–O in tetrahedra": 1.836}, "electronic_permittivity_r2scan": 3.3, "share_of_exact_exchange": 0.303, "orbitals_of_the_edges_r2scan": {"valence": {"O 2p": 0.978, "Al 3p": 0.013}, "conduction": {"O 2s": 0.278, "O 2p": 0.116, "In 5s": 0.177, "In 5p": 0.007, "Al 3s": 0.151, "Al 3p": 0.015, "Ga 4s": 0.252}}, "gap_eV": {"r²SCAN": 3.652, "HSE06": 4.751, "dielectric-dependent hybrid": 6.031, "that hybrid with spin–orbit coupling": 6.031}, "structure_before_relaxing_A": {"symbols": ["O", "O", "O", "O", "O", "O", "O", "O", "O", "O", "O", "O", "In", "Al", "Al", "Al", "Al", "Al", "Ga", "Ga"], "cell": [[5.743, 0.0, 0.0], [-2.832424, 11.822437, 0.0], [0.0, 0.0, 3.005]], "positions": [[0.16438, 1.950702, 0.0], [2.7433, 2.045282, 0.0], [0.071068, 5.863929, 0.0], [2.839507, 5.958508, 0.0], [0.167276, 9.777156, 0.0], [2.746196, 9.871735, 0.0], [4.255719, 0.04729, 1.5025], [1.583488, 3.865937, 1.5025], [4.162408, 3.960516, 1.5025], [-1.251832, 7.861921, 1.5025], [1.327087, 7.9565, 1.5025], [-1.345144, 11.775147, 1.5025], [2.976674, 4.019629, 0.0], [-0.066098, 7.802809, 0.0], [1.350114, 1.89159, 1.5025], [1.560461, 9.930847, 1.5025], [4.310767, 1.064019, 0.0], [-1.400191, 10.758418, 0.0], [0.016021, 4.847199, 1.5025], [2.894555, 6.975238, 1.5025]]}, "structure_after_relaxing_A": {"symbols": ["O", "O", "O", "O", "O", "O", "O", "O", "O", "O", "O", "O", "In", "Al", "Al", "Al", "Al", "Al", "Ga", "Ga"], "cell": [[5.743, 0.0, 0.0], [-2.832424, 11.822437, 0.0], [0.0, 0.0, 3.001196]], "positions": [[0.130409, 1.702246, 0.0], [2.687288, 1.820152, 0.0], [0.13884, 6.031019, 0.0], [2.88595, 6.128973, 0.0], [0.145199, 9.82562, 0.0], [2.712962, 9.940873, 0.0], [4.229089, 0.012692, 1.500598], [1.436235, 3.706821, 1.500598], [4.357762, 3.91018, 1.500598], [-1.152271, 7.953292, 1.500598], [1.322707, 8.097132, 1.500598], [-1.391323, 11.657063, 1.500598], [2.949763, 3.999248, 0.0], [-0.001944, 7.915882, 0.0], [1.277611, 1.702987, 1.500598], [1.529037, 9.999212, 1.500598], [4.270187, 0.948864, 0.0], [-1.432675, 10.725604, 0.0], [0.06874, 4.96871, 1.500598], [2.94219, 7.177803, 1.500598]]}}, {"material": "β-Al₀.₂₅Ga₁.₇₅O₃", "is_an_ordered_model_of_an_alloy": true, "strains_along_the_cell_vectors_in_the_plane_percent": [-0.73, -0.34], "principal_strains_in_the_plane_percent": [-0.84, -0.07], "strain_along_the_growth_percent": 0.04, "mean_bonds_A": {"Al–O": 1.939, "Ga–O": 1.99, "Ga–O in tetrahedra": 1.839}, "electronic_permittivity_r2scan": 3.65, "share_of_exact_exchange": 0.274, "orbitals_of_the_edges_r2scan": {"valence": {"O 2p": 0.984, "Ga 3d": 0.012}, "conduction": {"O 2s": 0.317, "O 2p": 0.027, "Al 3s": 0.039, "Ga 4s": 0.606, "Ga 4p": 0.01}}, "gap_eV": {"r²SCAN": 3.265, "HSE06": 4.407, "dielectric-dependent hybrid": 5.377, "that hybrid with spin–orbit coupling": 5.378}, "structure_before_relaxing_A": {"symbols": ["O", "O", "O", "O", "O", "O", "O", "O", "O", "O", "O", "O", "Al", "Ga", "Ga", "Ga", "Ga", "Ga", "Ga", "Ga"], "cell": [[5.743, 0.0, 0.0], [-2.832424, 11.822437, 0.0], [0.0, 0.0, 3.031262]], "positions": [[0.16438, 1.950702, 0.0], [2.7433, 2.045282, 0.0], [0.071068, 5.863929, 0.0], [2.839507, 5.958508, 0.0], [0.167276, 9.777156, 0.0], [2.746196, 9.871735, 0.0], [4.255719, 0.04729, 1.515631], [1.583488, 3.865937, 1.515631], [4.162408, 3.960516, 1.515631], [-1.251832, 7.861921, 1.515631], [1.327087, 7.9565, 1.515631], [-1.345144, 11.775147, 1.515631], [2.976674, 4.019629, 0.0], [-0.066098, 7.802809, 0.0], [1.350114, 1.89159, 1.515631], [1.560461, 9.930847, 1.515631], [4.310767, 1.064019, 0.0], [-1.400191, 10.758418, 0.0], [0.016021, 4.847199, 1.515631], [2.894555, 6.975238, 1.515631]]}, "structure_after_relaxing_A": {"symbols": ["O", "O", "O", "O", "O", "O", "O", "O", "O", "O", "O", "O", "Al", "Ga", "Ga", "Ga", "Ga", "Ga", "Ga", "Ga"], "cell": [[5.743, 0.0, 0.0], [-2.832424, 11.822437, 0.0], [0.0, 0.0, 3.024167]], "positions": [[0.16313, 1.99259, -0.0], [2.76647, 2.112027, 0.0], [0.054262, 5.849338, -0.0], [2.845835, 5.878633, 0.0], [0.168163, 9.769175, 0.0], [2.761345, 9.87836, 0.0], [4.268947, 0.051655, 1.512084], [1.61926, 3.888588, 1.512084], [4.110905, 3.978304, 1.512084], [-1.276989, 7.840804, 1.512084], [1.329929, 7.93865, 1.512084], [-1.341694, 11.811291, 1.512084], [2.965822, 4.027087, -0.0], [-0.070339, 7.771465, -0.0], [1.372451, 1.913255, 1.512084], [1.560772, 9.933641, 1.512084], [4.31747, 1.087916, 0.0], [-1.392562, 10.772269, 0.0], [-0.003346, 4.811136, 1.512084], [2.885926, 6.918188, 1.512084]]}}], "superlattice": {"thicknesses_A": {"β-Al₀.₂₅Ga₁.₇₅O₃": 10.6, "β-Al₁.₂₅In₀.₂₅Ga₀.₅O₃": 10.5}, "atoms_held": [2, 5, 9, 12, 16, 19, 22, 25, 29, 32, 36, 39, 44, 47, 50, 53, 58, 61, 64, 67, 71, 74, 78, 81, 85, 88, 93, 96, 100, 103, 107, 110, 113, 116, 121, 124, 127, 130, 135, 138], "structure_before_relaxing_A": {"symbols": ["O", "O", "O", "O", "O", "O", "O", "O", "O", "O", "O", "O", "O", "O", "O", "O", "O", "O", "O", "O", "O", "O", "O", "O", "O", "O", "O", "O", "O", "O", "O", "O", "O", "O", "O", "O", "O", "O", "O", "O", "O", "O", "Al", "Al", "Al", "Al", "Ga", "Ga", "Ga", "Ga", "Ga", "Ga", "Ga", "Ga", "Ga", "Ga", "Ga", "Ga", "Ga", "Ga", "Ga", "Ga", "Ga", "Ga", "Ga", "Ga", "Ga", "Ga", "Ga", "Ga", "O", "O", "O", "O", "O", "O", "O", "O", "O", "O", "O", "O", "O", "O", "O", "O", "O", "O", "O", "O", "O", "O", "O", "O", "O", "O", "O", "O", "O", "O", "O", "O", "O", "O", "O", "O", "O", "O", "O", "O", "O", "O", "In", "In", "In", "Al", "Al", "Al", "Al", "Al", "Al", "Al", "Al", "Al", "Al", "Al", "Al", "Al", "Al", "Al", "Al", "Al", "Al", "Ga", "Ga", "Ga", "Ga", "Ga", "Ga", "Ga"], "cell": [[5.743, 0.0, 0.0], [-2.832424, 11.822437, 0.0], [0.0, 0.0, 21.088771]], "positions": [[0.16313, 1.99259, -0.0], [0.16313, 1.99259, 3.024167], [0.16313, 1.99259, 6.048334], [0.16313, 1.99259, 9.072501], [2.76647, 2.112027, 3.024167], [2.76647, 2.112027, 6.048334], [2.76647, 2.112027, 9.072501], [0.054262, 5.849338, -0.0], [0.054262, 5.849338, 3.024167], [0.054262, 5.849338, 6.048334], [0.054262, 5.849338, 9.072501], [2.845835, 5.878633, 3.024167], [2.845835, 5.878633, 6.048334], [2.845835, 5.878633, 9.072501], [0.168163, 9.769175, -0.0], [0.168163, 9.769175, 3.024167], [0.168163, 9.769175, 6.048334], [0.168163, 9.769175, 9.072501], [2.761345, 9.87836, 3.024167], [2.761345, 9.87836, 6.048334], [2.761345, 9.87836, 9.072501], [4.268947, 0.051655, 1.512084], [4.268947, 0.051655, 4.536251], [4.268947, 0.051655, 7.560418], [1.61926, 3.888588, 1.512084], [1.61926, 3.888588, 4.536251], [1.61926, 3.888588, 7.560418], [1.61926, 3.888588, 10.584585], [4.110905, 3.978304, 1.512084], [4.110905, 3.978304, 4.536251], [4.110905, 3.978304, 7.560418], [-1.276989, 7.840804, 1.512084], [-1.276989, 7.840804, 4.536251], [-1.276989, 7.840804, 7.560418], [-1.276989, 7.840804, 10.584585], [1.329929, 7.93865, 1.512084], [1.329929, 7.93865, 4.536251], [1.329929, 7.93865, 7.560418], [-1.341694, 11.811291, 1.512084], [-1.341694, 11.811291, 4.536251], [-1.341694, 11.811291, 7.560418], [-1.341694, 11.811291, 10.584585], [2.965822, 4.027087, -0.0], [2.965822, 4.027087, 3.024167], [2.965822, 4.027087, 6.048334], [2.965822, 4.027087, 9.072501], [-0.070339, 7.771465, 3.024167], [-0.070339, 7.771465, 6.048334], [-0.070339, 7.771465, 9.072501], [1.372451, 1.913255, 1.512084], [1.372451, 1.913255, 4.536251], [1.372451, 1.913255, 7.560418], [1.560772, 9.933641, 1.512084], [1.560772, 9.933641, 4.536251], [1.560772, 9.933641, 7.560418], [1.560772, 9.933641, 10.584585], [4.31747, 1.087916, -0.0], [4.31747, 1.087916, 3.024167], [4.31747, 1.087916, 6.048334], [4.31747, 1.087916, 9.072501], [-1.392562, 10.772269, 3.024167], [-1.392562, 10.772269, 6.048334], [-1.392562, 10.772269, 9.072501], [-0.003346, 4.811136, 1.512084], [-0.003346, 4.811136, 4.536251], [-0.003346, 4.811136, 7.560418], [2.885926, 6.918188, 1.512084], [2.885926, 6.918188, 4.536251], [2.885926, 6.918188, 7.560418], [2.885926, 6.918188, 10.584585], [0.130409, 1.702246, 12.085182], [0.130409, 1.702246, 15.086379], [0.130409, 1.702246, 18.087575], [2.687288, 1.820152, 12.085182], [2.687288, 1.820152, 15.086379], [2.687288, 1.820152, 18.087575], [2.687288, 1.820152, 0.0], [0.13884, 6.031019, 12.085182], [0.13884, 6.031019, 15.086379], [0.13884, 6.031019, 18.087575], [2.88595, 6.128973, 12.085182], [2.88595, 6.128973, 15.086379], [2.88595, 6.128973, 18.087575], [2.88595, 6.128973, 0.0], [0.145199, 9.82562, 12.085182], [0.145199, 9.82562, 15.086379], [0.145199, 9.82562, 18.087575], [2.712962, 9.940873, 12.085182], [2.712962, 9.940873, 15.086379], [2.712962, 9.940873, 18.087575], [2.712962, 9.940873, 0.0], [4.229089, 0.012692, 10.584584], [4.229089, 0.012692, 13.58578], [4.229089, 0.012692, 16.586976], [4.229089, 0.012692, 19.588172], [1.436235, 3.706821, 13.58578], [1.436235, 3.706821, 16.586976], [1.436235, 3.706821, 19.588172], [4.357762, 3.91018, 10.584584], [4.357762, 3.91018, 13.58578], [4.357762, 3.91018, 16.586976], [4.357762, 3.91018, 19.588172], [-1.152271, 7.953292, 13.58578], [-1.152271, 7.953292, 16.586976], [-1.152271, 7.953292, 19.588172], [1.322707, 8.097132, 10.584584], [1.322707, 8.097132, 13.58578], [1.322707, 8.097132, 16.586976], [1.322707, 8.097132, 19.588172], [-1.391323, 11.657063, 13.58578], [-1.391323, 11.657063, 16.586976], [-1.391323, 11.657063, 19.588172], [2.949763, 3.999248, 12.085182], [2.949763, 3.999248, 15.086379], [2.949763, 3.999248, 18.087575], [-0.001944, 7.915882, 12.085182], [-0.001944, 7.915882, 15.086379], [-0.001944, 7.915882, 18.087575], [-0.001944, 7.915882, 0.0], [1.277611, 1.702987, 10.584584], [1.277611, 1.702987, 13.58578], [1.277611, 1.702987, 16.586976], [1.277611, 1.702987, 19.588172], [1.529037, 9.999212, 13.58578], [1.529037, 9.999212, 16.586976], [1.529037, 9.999212, 19.588172], [4.270187, 0.948864, 12.085182], [4.270187, 0.948864, 15.086379], [4.270187, 0.948864, 18.087575], [-1.432675, 10.725604, 12.085182], [-1.432675, 10.725604, 15.086379], [-1.432675, 10.725604, 18.087575], [-1.432675, 10.725604, 0.0], [0.06874, 4.96871, 10.584584], [0.06874, 4.96871, 13.58578], [0.06874, 4.96871, 16.586976], [0.06874, 4.96871, 19.588172], [2.94219, 7.177803, 13.58578], [2.94219, 7.177803, 16.586976], [2.94219, 7.177803, 19.588172]]}, "structure_after_relaxing_A": {"symbols": ["O", "O", "O", "O", "O", "O", "O", "O", "O", "O", "O", "O", "O", "O", "O", "O", "O", "O", "O", "O", "O", "O", "O", "O", "O", "O", "O", "O", "O", "O", "O", "O", "O", "O", "O", "O", "O", "O", "O", "O", "O", "O", "Al", "Al", "Al", "Al", "Ga", "Ga", "Ga", "Ga", "Ga", "Ga", "Ga", "Ga", "Ga", "Ga", "Ga", "Ga", "Ga", "Ga", "Ga", "Ga", "Ga", "Ga", "Ga", "Ga", "Ga", "Ga", "Ga", "Ga", "O", "O", "O", "O", "O", "O", "O", "O", "O", "O", "O", "O", "O", "O", "O", "O", "O", "O", "O", "O", "O", "O", "O", "O", "O", "O", "O", "O", "O", "O", "O", "O", "O", "O", "O", "O", "O", "O", "O", "O", "O", "O", "In", "In", "In", "Al", "Al", "Al", "Al", "Al", "Al", "Al", "Al", "Al", "Al", "Al", "Al", "Al", "Al", "Al", "Al", "Al", "Al", "Ga", "Ga", "Ga", "Ga", "Ga", "Ga", "Ga"], "cell": [[5.743, 0.0, 0.0], [-2.832424, 11.822437, 0.0], [0.0, 0.0, 21.088771]], "positions": [[0.186717, 1.85379, -0.062656], [0.174434, 1.955493, 3.001819], [0.16313, 1.99259, 6.048334], [0.205367, 1.861077, 9.13338], [2.759243, 2.104638, 3.008482], [2.76647, 2.112027, 6.048334], [2.739794, 2.06297, 9.105774], [0.081803, 5.979382, 0.039145], [0.055859, 5.868371, 3.029806], [0.054262, 5.849338, 6.048334], [0.083731, 5.915541, 9.035481], [2.840469, 5.895794, 3.008692], [2.845835, 5.878633, 6.048334], [2.841568, 5.902097, 9.094363], [0.115232, 9.778539, -0.04179], [0.166146, 9.766531, 3.020696], [0.168163, 9.769175, 6.048334], [0.170837, 9.792316, 9.06784], [2.755766, 9.876535, 3.008215], [2.761345, 9.87836, 6.048334], [2.756338, 9.871774, 9.09312], [4.244924, 0.045603, 1.505374], [4.268947, 0.051655, 4.536251], [4.273323, 0.056404, 7.565011], [1.598131, 3.878036, 1.50758], [1.61926, 3.888588, 4.536251], [1.608293, 3.878446, 7.561126], [1.527072, 3.775385, 10.450497], [4.111703, 3.993554, 1.546814], [4.110905, 3.978304, 4.536251], [4.109903, 3.976623, 7.529628], [-1.254969, 7.858039, 1.449104], [-1.276989, 7.840804, 4.536251], [-1.28516, 7.852867, 7.559935], [-1.223286, 7.897413, 10.630437], [1.321846, 7.971123, 1.440357], [1.329929, 7.93865, 4.536251], [1.331249, 7.953335, 7.560943], [-1.354447, 11.730739, 1.436442], [-1.341694, 11.811291, 4.536251], [-1.337529, 11.793009, 7.564884], [-1.36489, 11.752015, 10.649226], [2.940119, 4.009967, 0.076577], [2.957873, 4.027379, 3.033333], [2.965822, 4.027087, 6.048334], [2.943114, 4.003546, 9.000674], [-0.082664, 7.792454, 3.00712], [-0.070339, 7.771465, 6.048334], [-0.071391, 7.826194, 9.071346], [1.359539, 1.85464, 1.472903], [1.372451, 1.913255, 4.536251], [1.360545, 1.882898, 7.583293], [1.56836, 9.94839, 1.473133], [1.560772, 9.933641, 4.536251], [1.563425, 9.945675, 7.563855], [1.560635, 9.969626, 10.618799], [4.29727, 1.042316, -0.037757], [4.311164, 1.080331, 3.016264], [4.31747, 1.087916, 6.048334], [4.307021, 1.070643, 9.098981], [-1.395429, 10.775797, 3.006404], [-1.392562, 10.772269, 6.048334], [-1.402013, 10.78034, 9.096512], [-0.008091, 4.855453, 1.501853], [-0.003346, 4.811136, 4.536251], [-0.010302, 4.824918, 7.561569], [2.891442, 6.946192, 1.497011], [2.885926, 6.918188, 4.536251], [2.880095, 6.925103, 7.560118], [2.908653, 7.037778, 10.55446], [0.142829, 1.790968, 12.091038], [0.130409, 1.702246, 15.086379], [0.133464, 1.754096, 18.091862], [2.708308, 1.860924, 12.084529], [2.687288, 1.820152, 15.086379], [2.699713, 1.846254, 18.091429], [2.73689, 2.058099, -0.036558], [0.087739, 5.955151, 12.048475], [0.13884, 6.031019, 15.086379], [0.097565, 5.974305, 18.124785], [2.85531, 6.097257, 12.116143], [2.88595, 6.128973, 15.086379], [2.861905, 6.112739, 18.066339], [2.83134, 5.903083, -0.021155], [0.123962, 9.79798, 12.125854], [0.145199, 9.82562, 15.086379], [0.133057, 9.802557, 18.105614], [2.755464, 9.938223, 12.162234], [2.712962, 9.940873, 15.086379], [2.715299, 9.946383, 18.078378], [2.745438, 9.947872, -0.079725], [4.247901, 0.053375, 10.628513], [4.235936, 0.02205, 13.583127], [4.229089, 0.012692, 16.586976], [4.224662, -0.00644, 19.539269], [1.459197, 3.712291, 13.566343], [1.436235, 3.706821, 16.586976], [1.51844, 3.778398, 19.713097], [4.223331, 3.948832, 10.342284], [4.353591, 3.895894, 13.561339], [4.357762, 3.91018, 16.586976], [4.222405, 3.96473, 19.818255], [-1.149653, 7.922502, 13.594387], [-1.152271, 7.953292, 16.586976], [-1.188879, 7.877444, 19.594221], [1.314975, 7.997464, 10.638637], [1.315148, 8.082267, 13.593799], [1.322707, 8.097132, 16.586976], [1.318283, 8.044291, 19.589154], [-1.380396, 11.690085, 13.601613], [-1.391323, 11.657063, 16.586976], [-1.367196, 11.716455, 19.579901], [2.984706, 4.01432, 12.016128], [2.949763, 3.999248, 15.086379], [2.97657, 4.014326, 18.145086], [-0.022287, 7.861644, 12.091627], [-0.001944, 7.915882, 15.086379], [-0.02106, 7.875033, 18.10389], [-0.041162, 7.846453, -0.003536], [1.340291, 1.805116, 10.617625], [1.290266, 1.738575, 13.602006], [1.277611, 1.702987, 16.586976], [1.335969, 1.783506, 19.562498], [1.523452, 9.992156, 13.600891], [1.529037, 9.999212, 16.586976], [1.522583, 9.965198, 19.564718], [4.297775, 0.996777, 12.111763], [4.270187, 0.948864, 15.086379], [4.284126, 0.96414, 18.073725], [-1.410787, 10.750391, 12.112801], [-1.432675, 10.725604, 15.086379], [-1.430333, 10.733647, 18.096724], [-1.413326, 10.743066, -0.034918], [0.0336, 4.880559, 10.53677], [0.074079, 4.951866, 13.587998], [0.06874, 4.96871, 16.586976], [0.03422, 4.905512, 19.64627], [2.936674, 7.17395, 13.587574], [2.94219, 7.177803, 16.586976], [2.914703, 7.063519, 19.627083]]}}, "run_times": ["r²SCAN relaxation of a strained layer in the DFT code, 2 runs (20 atoms): 31 to 46 s each on 16 vCPUs (AMD EPYC, Intel Xeon).", "r²SCAN bands and permittivity of a strained layer in the DFT code, 2 runs (20 atoms): 119 to 320 s each on 16 vCPUs (Intel Xeon).", "r²SCAN, HSE06, dielectric-dependent hybrid and spin–orbit levels of a strained layer in the DFT code, 2 runs (20 atoms): 81 to 102 s each on 16 vCPUs (AMD EPYC, Intel Xeon).", "r²SCAN relaxation of the superlattice (140 atoms): 151 s on 16 vCPUs (Intel Xeon)."]}